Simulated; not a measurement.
{"material": "amorphous Ti₀.₉Zr₀.₁O₂ on GaSb", "family": "amorphous insulators on silicon, germanium and other cubic channels", "design": {"channel": "GaSb", "host": "Ti", "guest": "Zr", "share": 0.1, "nitrogen": 0}, "what": "one cell of amorphous Ti₀.₉Zr₀.₁O₂", "formula": "Ti31Zr3O68", "method": "Quenched from the melt with the learned potential PET-MAD, which also gave the vibrations, and relaxed with its cell in r²SCAN (our DFT code). The gap with vibrations is from one snapshot, so its difference from the gap at rest is noisy. A gap is at Γ. It passes over one filled level for every 20 anions, and up to as many empty ones that are spread over fewer than ten atoms. Our DFT code is version 0.2.0, and VASP is version 6.6.1, in our patched build r10. PET-MAD gives forces in two ways, as the gradient of its energy and by a quicker direct prediction, which needn't agree with it. This cell was quenched with the gradient, and the glasses in the method's own check against measurements with the direct forces. The optical permittivity is from r²SCAN in VASP.", "check_against_measurements": {"summary": "This method failed its check, against internal photoemission from one group on 12 channels and photoemission from seven groups on silicon. Between channels, a change in the insulator's conduction edge over the channel's valence edge was 0.68 eV off (root mean square), where 0.5 was allowed and predicting no change gives 0.70. A change of insulator was 0.69 eV off for electrons, against 0.64, and 0.87 for holes, against 0.92. Without silica, both were about twice as far off as predicting no change. Against internal photoemission, the conduction edges of insulators other than silica lay 0.5 eV too low on silicon, on average, and 0.5 eV too high on germanium. Barriers for holes were 0.7 eV too high on average, and Al₂O₃'s and HfO₂'s on silicon 0.9 to 2.3 eV too high. Nine of the alloy channels weren't compared, SiGe among them. The channel's gap, which the barrier for electrons subtracts, is unchecked, as are the density, the permittivity and the bonds.", "properties": {}}, "caveats": ["By our own rule, a cell is partly crystallised if its cations' strongest Bragg peak is over half a perfect crystal's. Glassy ones have 0.15 to 0.4 of it, and some lie between.", "The hybrid's gaps of these glasses can miss those of real films by about 2 eV either way. Silica's is 9.9 eV against a measured 8.9 (Afanas'ev and Stesmans, 2000)."], "quench_ps": 14.4, "partly_crystallised": false, "density_g_cm3": 3.285, "optical_permittivity_zz": 4.476, "gap_ev": {"r2scan": 3.469, "hse06": 4.658, "dielectric_dependent_pbe0": 5.169, "dielectric_dependent_pbe0_with_vibrations": 4.969}, "cations": {"Ti": {"anions_around": 5.226, "median_bond_angstrom": 1.91}, "Zr": {"anions_around": 6.667, "median_bond_angstrom": 2.135}}, "largest_force_left_ev_angstrom": 0.052, "structure_from_learned_potential": {"lattice_angstrom": [[11.315, 0.0, 0.0], [0.0, 11.315, 0.0], [0.0, 0.0, 11.315]], "sites_fractional": [["O", 0.6961, 0.2572, 0.1494], ["Ti", 0.8898, 0.3005, 0.7588], ["Ti", 0.3999, 0.1757, 0.7115], ["O", 0.541, 0.902, 0.4323], ["Ti", 0.6408, 0.6492, 0.2532], ["O", 0.1048, 0.7653, 0.3493], ["O", 0.8157, 0.5158, 0.9374], ["Ti", 0.6107, 0.4385, 0.4159], ["O", 0.2658, 0.2376, 0.6128], ["O", 0.9057, 0.4588, 0.7169], ["Ti", 0.7108, 0.9216, 0.3541], ["O", 0.5002, 0.7255, 0.9417], ["O", 0.5847, 0.5582, 0.7966], ["O", 0.1165, 0.8139, 0.7891], ["O", 0.3392, 0.8311, 0.7695], ["Ti", 0.7657, 0.8836, 0.846], ["O", 0.0985, 0.5595, 0.7595], ["O", 0.1068, 0.3097, 0.2133], ["Ti", 0.9863, 0.063, 0.3637], ["O", 0.2498, 0.1186, 0.0972], ["O", 0.2568, 0.3862, 0.3837], ["Ti", 0.9882, 0.8155, 0.2581], ["O", 0.6847, 0.2987, 0.3881], ["O", 0.17, 0.0219, 0.6719], ["O", 0.0908, 0.4129, 0.5341], ["O", 0.9696, 0.0465, 0.5364], ["O", 0.0966, 0.1861, 0.4292], ["O", 0.3231, 0.9125, 0.2745], ["O", 0.674, 0.998, 0.9461], ["O", 0.5229, 0.1423, 0.0861], ["Ti", 0.4755, 0.7066, 0.7846], ["Ti", 0.839, 0.0067, 0.6277], ["Ti", 0.6732, 0.0927, 0.0838], ["O", 0.7066, 0.7664, 0.3393], ["O", 0.5258, 0.5839, 0.3503], ["O", 0.7343, 0.5147, 0.3133], ["O", 0.6686, 0.6334, 0.0972], ["Ti", 0.2288, 0.9462, 0.8027], ["O", 0.3142, 0.6341, 0.3273], ["Ti", 0.4289, 0.8058, 0.0654], ["O", 0.4581, 0.0574, 0.6225], ["O", 0.5291, 0.1769, 0.8183], ["O", 0.0848, 0.9905, 0.2657], ["O", 0.3973, 0.9599, 0.0315], ["O", 0.0274, 0.2403, 0.6935], ["Ti", 0.011, 0.5255, 0.6063], ["Ti", 0.7905, 0.3581, 0.0161], ["O", 0.8825, 0.9208, 0.3442], ["O", 0.7234, 0.7365, 0.8729], ["Ti", 0.9878, 0.5275, 0.8838], ["Ti", 0.3755, 0.4786, 0.3003], ["O", 0.7534, 0.1942, 0.9605], ["Ti", 0.5934, 0.4183, 0.7104], ["Zr", 0.4098, 0.7991, 0.36], ["O", 0.3588, 0.6072, 0.7666], ["Ti", 0.1153, 0.1533, 0.5987], ["O", 0.3154, 0.1036, 0.8369], ["O", 0.4492, 0.345, 0.6756], ["Ti", 0.089, 0.3429, 0.3709], ["Zr", 0.2178, 0.691, 0.6995], ["O", 0.0534, 0.8333, 0.1081], ["O", 0.5078, 0.7636, 0.2072], ["O", 0.8806, 0.155, 0.2875], ["O", 0.6721, 0.9893, 0.7287], ["Ti", 0.6761, 0.5948, 0.9434], ["Ti", 0.1326, 0.454, 0.1524], ["O", 0.2825, 0.5419, 0.5646], ["O", 0.2891, 0.4732, 0.1637], ["Ti", 0.1954, 0.6669, 0.4376], ["O", 0.9028, 0.6821, 0.2441], ["Ti", 0.0309, 0.8306, 0.9409], ["Ti", 0.8043, 0.296, 0.2792], ["O", 0.9053, 0.579, 0.4865], ["Ti", 0.3689, 0.1313, 0.0009], ["Ti", 0.3185, 0.3929, 0.5451], ["Ti", 0.569, 0.9395, 0.5949], ["O", 0.9214, 0.3718, 0.3723], ["O", 0.0822, 0.482, 0.0024], ["O", 0.6864, 0.9975, 0.2143], ["O", 0.863, 0.8762, 0.7085], ["Ti", 0.6816, 0.1382, 0.8225], ["O", 0.6285, 0.4181, 0.9973], ["O", 0.7092, 0.3148, 0.7601], ["Ti", 0.9034, 0.5446, 0.3362], ["O", 0.2926, 0.7697, 0.5122], ["O", 0.0733, 0.5202, 0.2961], ["O", 0.4534, 0.398, 0.4487], ["O", 0.3976, 0.2951, 0.0065], ["Ti", 0.5316, 0.3205, 0.0893], ["O", 0.0912, 0.6685, 0.5683], ["O", 0.1574, 0.9536, 0.9498], ["O", 0.6456, 0.4683, 0.5699], ["O", 0.8674, 0.394, 0.1484], ["O", 0.5442, 0.7979, 0.6599], ["O", 0.9253, 0.3299, 0.9077], ["O", 0.8967, 0.9138, 0.935], ["Zr", 0.2134, 0.9441, 0.1333], ["O", 0.2813, 0.7717, 0.0822], ["O", 0.5018, 0.398, 0.2239], ["O", 0.7222, 0.9881, 0.5112], ["O", 0.8303, 0.1374, 0.729], ["O", 0.978, 0.6797, 0.925]]}, "structure_after_r2scan": {"lattice_angstrom": [[11.48, 0.138, 0.019], [0.138, 10.994, 0.199], [0.019, 0.199, 11.401]], "sites_fractional": [["O", 0.6953, 0.2526, 0.15], ["Ti", 0.8877, 0.3002, 0.7585], ["Ti", 0.3994, 0.1779, 0.7098], ["O", 0.5453, 0.9122, 0.431], ["Ti", 0.6462, 0.6521, 0.2496], ["O", 0.1038, 0.7547, 0.3499], ["O", 0.8103, 0.5145, 0.9347], ["Ti", 0.6075, 0.4344, 0.4148], ["O", 0.2638, 0.2404, 0.6108], ["O", 0.9064, 0.4629, 0.7151], ["Ti", 0.7182, 0.9199, 0.3595], ["O", 0.4994, 0.7064, 0.9445], ["O", 0.5868, 0.5571, 0.7913], ["O", 0.1186, 0.8112, 0.8009], ["O", 0.3381, 0.8248, 0.7781], ["Ti", 0.7689, 0.8833, 0.8485], ["O", 0.0967, 0.5505, 0.7655], ["O", 0.1156, 0.3036, 0.2179], ["Ti", 0.9888, 0.0601, 0.368], ["O", 0.2528, 0.1223, 0.089], ["O", 0.2539, 0.3951, 0.3849], ["Ti", 0.9911, 0.8143, 0.2606], ["O", 0.681, 0.2913, 0.3867], ["O", 0.1733, 0.018, 0.6724], ["O", 0.0886, 0.4202, 0.5321], ["O", 0.9712, 0.0447, 0.5406], ["O", 0.0967, 0.1839, 0.4309], ["O", 0.3261, 0.9307, 0.2673], ["O", 0.6735, 0.9947, 0.9459], ["O", 0.5216, 0.1374, 0.0859], ["Ti", 0.4702, 0.7029, 0.7855], ["Ti", 0.8411, 0.0056, 0.6291], ["Ti", 0.6727, 0.0889, 0.0834], ["O", 0.7055, 0.7615, 0.3492], ["O", 0.5301, 0.5767, 0.3344], ["O", 0.7381, 0.5094, 0.3144], ["O", 0.6753, 0.6373, 0.0964], ["Ti", 0.2284, 0.9452, 0.8082], ["O", 0.3238, 0.6436, 0.3346], ["Ti", 0.4308, 0.8011, 0.0615], ["O", 0.4603, 0.0603, 0.6215], ["O", 0.5279, 0.18, 0.8154], ["O", 0.0816, 0.9896, 0.2619], ["O", 0.4002, 0.9572, 0.0169], ["O", 0.0251, 0.2368, 0.6947], ["Ti", 0.0101, 0.5351, 0.6035], ["Ti", 0.7875, 0.3542, 0.0154], ["O", 0.8879, 0.9154, 0.3541], ["O", 0.7173, 0.7366, 0.8696], ["Ti", 0.9798, 0.523, 0.8852], ["Ti", 0.3735, 0.4821, 0.2964], ["O", 0.7481, 0.1923, 0.9594], ["Ti", 0.5892, 0.4182, 0.7079], ["Zr", 0.4166, 0.8158, 0.3543], ["O", 0.3614, 0.5955, 0.7703], ["Ti", 0.1143, 0.1536, 0.5988], ["O", 0.3154, 0.1054, 0.8345], ["O", 0.4446, 0.3483, 0.6707], ["Ti", 0.0887, 0.3477, 0.3692], ["Zr", 0.2115, 0.6781, 0.7179], ["O", 0.0575, 0.8279, 0.11], ["O", 0.5134, 0.7726, 0.2034], ["O", 0.8804, 0.1532, 0.2941], ["O", 0.6722, 0.9867, 0.7297], ["Ti", 0.6678, 0.5936, 0.945], ["Ti", 0.1331, 0.4514, 0.1487], ["O", 0.2844, 0.5513, 0.5672], ["O", 0.2847, 0.4851, 0.1639], ["Ti", 0.2129, 0.681, 0.4503], ["O", 0.8961, 0.6875, 0.2408], ["Ti", 0.0283, 0.8318, 0.9472], ["Ti", 0.8019, 0.2985, 0.2796], ["O", 0.9089, 0.5897, 0.484], ["Ti", 0.3714, 0.1341, 0.995], ["Ti", 0.3182, 0.3951, 0.543], ["Ti", 0.5718, 0.9401, 0.5936], ["O", 0.9211, 0.3692, 0.3718], ["O", 0.0765, 0.473, 0.0014], ["O", 0.6965, 0.9916, 0.2146], ["O", 0.8678, 0.8721, 0.7143], ["Ti", 0.679, 0.1364, 0.8215], ["O", 0.6256, 0.421, 0.9989], ["O", 0.7092, 0.3169, 0.7602], ["Ti", 0.9016, 0.5477, 0.3363], ["O", 0.3008, 0.7967, 0.4997], ["O", 0.0634, 0.5157, 0.283], ["O", 0.4501, 0.3981, 0.4462], ["O", 0.401, 0.3017, 0.9988], ["Ti", 0.5288, 0.3181, 0.0883], ["O", 0.1001, 0.6789, 0.5767], ["O", 0.1531, 0.9582, 0.9512], ["O", 0.6401, 0.4673, 0.5657], ["O", 0.8647, 0.3883, 0.1448], ["O", 0.5397, 0.7956, 0.6585], ["O", 0.9218, 0.3251, 0.9066], ["O", 0.8957, 0.9182, 0.94], ["Zr", 0.2117, 0.9448, 0.131], ["O", 0.2857, 0.7704, 0.0912], ["O", 0.4914, 0.3883, 0.221], ["O", 0.7258, 0.9825, 0.5154], ["O", 0.8282, 0.1349, 0.7312], ["O", 0.9729, 0.679, 0.9242]]}, "run_times": ["r²SCAN and HSE06 on the channel's crystal in our DFT code (8 atoms): 64 s on 16 vCPUs (AMD EPYC).", "melt and quench of the insulator on the channel with PET-MAD, 10 runs (256 atoms): 940 to 3,460 s each on 16 vCPUs (AMD EPYC, Intel Xeon).", "r²SCAN relaxation of the stack in our DFT code, 10 runs (256 atoms): 298 to 806 s each on 16 vCPUs (AMD EPYC, Intel Xeon).", "melt, quench and vibrations of the glass with PET-MAD, on its energy's gradient, 6 runs (102 atoms): 3,658 to 3,861 s each on 4 vCPUs (AMD EPYC).", "r²SCAN relaxation of the glass in our DFT code, 6 runs (102 atoms): 208 to 464 s each on 16 vCPUs (AMD EPYC, Intel Xeon).", "levels of the glass in our DFT code, once with HSE06 and twice with dielectric-dependent PBE0, 6 runs (102 atoms): 257 to 1,268 s each on 16 vCPUs (AMD EPYC, Intel Xeon)."]}